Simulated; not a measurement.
{"formula": "NdTeF", "space_group": "P4/nmm", "property": "refractive index and optical absorption", "method": {"name": "r²SCAN by independent particles, moved to HSE06's gap, without excitons, local fields, phonons or spin–orbit coupling", "program": "our DFT code"}, "notes": ["If p, d or f levels of Te form a band edge, spin–orbit coupling mixes them, which can brighten a weak or forbidden transition, though not one that parity forbids, and can shrink the spread between polarisations. The 4f electrons of Nd are held in the core, so every transition from or to them is missing, and the real crystal can absorb light below these onsets.", "The onsets share the error of HSE06's gap. In our tests on six semiconductors with 4f electrons in the core, HSE06's gap was narrower than the measured one, mostly an edge of absorption, by 0.35 eV on average and by up to 0.6.", "The remaining notes are on the crystal's structure and ground state.", "Nd is calculated as trivalent, with its 4f electrons held in the core, so their moment and levels are left out. Its PAW file is pslibrary's, regenerated with an added f projector that was set by agreement with VASP.", "With spin–orbit coupling a gap in r²SCAN is usually too narrow, so it needn't be nearer the real one than the gap without.", "The ground state's values with spin–orbit coupling are our DFT code's without it, plus the changes that VASP finds in r²SCAN, since our DFT code can't add it with our PAW files that hold 4f electrons in the core."], "caution": "Some of these results are doubtful; see the notes after them.", "values": {"refractive_index_at_long_wavelengths": 2.83, "electronic_permittivity": 7.98, "refractive_index_at_589_nm": 3.1, "refractive_index_at_589_nm_by_polarisation": {"across c": 3.2, "along c": 2.9}, "birefringence_at_long_wavelengths": 0.264, "birefringence_at_589_nm": 0.299, "abbe_number": null, "onset_of_direct_absorption_at_1_per_μm_eV": 1.4, "onset_above_band_gap_eV": 0.27, "onset_of_direct_absorption_at_10_per_μm_eV": 2.79, "direct_absorption_at_589_nm_per_μm": 3.1, "efficiency_of_an_ideal_solar_cell_0.5_μm_thick_by_direct_absorption_percent": 25.4}, "structure": {"origin_choice": 2, "cell": {"a": 4.215, "c": 7.583}, "sites": [["Nd", "2c", 0.25, 0.25, 0.1963], ["Te", "2c", 0.25, 0.25, 0.6453], ["F", "2a", 0.75, 0.25, 0]], "relaxed_in": "r²SCAN", "starting_structure": "a calculated one from the Materials Project"}, "ground_state": {"method": "r²SCAN", "program": "our DFT code", "energy_above_hull_meV_per_atom": 46, "magnetic_order_without_4f_moments": "none"}, "notes_on_the_results": {"notes": ["Every transition is moved up by 0.26 eV, which makes the least direct gap 1.13 eV, as in HSE06. That is also its band gap.", "The transition across r²SCAN's least direct gap, at Γ, is forbidden or nearly so: its Kane energy 2|p|²/m is under 0.01 eV. The first transition at that point whose mean Kane energy is 1 eV or more lies 1.43 eV higher.", "Some polarisation reaches 1 per μm at 1.35 eV, and at 2.34 eV all of them do, a spread of 0.99 eV. By axis, it is first reached at 1.35 eV across c and 2.34 eV along c.", "Up to 8 eV, the mean ε₂, smoothed, has a peak of 15 at 4.9 eV.", "Light of 589 nm lies above the direct gap, so the index there is the real part of a complex one, which we haven't tested and which can change fast with the wavelength. The mean index rises by 0.2728 from 656 to 486 nm, for an Abbe number of 7.7, which doesn't count, since the crystal absorbs at or near those wavelengths.", "Sunlight (AM1.5G) offers 43.4 mA/cm² above the band gap of 1.13 eV, of which a film 500 nm thick on a mirror, with no reflection at its front, absorbs 33.3. With only the radiative loss of a perfect absorber with that gap, a film's efficiency would be 25.4%.", "Spin–orbit coupling, which is left out, narrows the least direct gap by an estimated 0.30 eV, and may move the onsets by as much. The absorption at 589 nm could then be much stronger.", "The remaining notes are on the crystal's structure and ground state.", "The ground state's band edges weren't searched for again with spin–orbit coupling, so its gap with that may be too wide.", "At its size, the gap in r²SCAN is typically 20 to 40% too narrow, by our tests, and can be under half the real one."], "on_the_method": {"known_error": "We have no test with 4f electrons held in the core, and in our tests on 54 other crystals with direct gaps over 1.2 eV, it missed the refractive index measured below the gap by 3% on average."}}, "run_times": {"this_property": ["Our DFT code, HSE06 single point (6 atoms, 128 k-points): 29 s on 16 vCPUs (AMD EPYC).", "Our DFT code, r²SCAN single point with independent-particle optics, 2 runs (6 atoms, 216 k-points): 13 s (1 k-point for the optics, 20 empty bands) and 60 s (36 empty bands) on 4 vCPUs (AMD EPYC).", "Together these used 13 vCPU-minutes."]}}